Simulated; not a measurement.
{"series": "Gd on Li's site in different crystals", "what_changes": "the host, in order of its band gap", "about": "These values are gathered from the members' own records, and the series may have further members that aren't given here. A pair of members is compared in the methods that have both. The methods disagree on it if two put it in opposite orders, each by more than any stated margin, and it's otherwise too close to tell if one is within that margin. Signs are counted likewise. A percentage is null where the mean size is within the margin. Agreement between methods doesn't show that they're right.", "quantities": [{"quantity": "formation energy from the elements at 0 K, with the Fermi level in mid-gap, in eV", "methods_and_checks": ["The guest comes from its element at 0 K, and any atom that it replaces returns to its own, so no compound limits their chemical potentials. The Fermi level is in the middle of HSE06's gap, and each method has its own lowest charge there. The elements have r²SCAN's structures and magnetic orders in each method, but for weak moments and moves worth under 0.05 eV, and any change that r²SCAN found in a larger supercell is added in each. Unless it's noted otherwise, the r²SCAN and rev-vdW-DF2 values are VASP's, shifted by our DFT code's difference from it on single points in r²SCAN. The HSE06 value comes from the same code and supercells as its levels, with no dispersion forces. The rev-vdW-DF2 value comes from single points in VASP on r²SCAN's structures and spins, at each charge within 0.5 eV of the lowest in r²SCAN. HSE06's and rev-vdW-DF2's formation energies haven't been checked against measurements."], "members": [{"member": "LiNbO3 (R3c)", "note": "The 4f electrons of Gd are held in the core, in the metal too, which may move all these values alike by some tenths of an eV. Its 4f electrons are held in the core.", "r²SCAN": -4.49, "HSE06": -4.44, "rev-vdW-DF2": -4.06}, {"member": "LiTaO3 (R3c)", "note": "The 4f electrons of Gd are held in the core, in the metal too, which may move all these values alike by some tenths of an eV. Its 4f electrons are held in the core.", "r²SCAN": -3.92, "HSE06": -3.93, "rev-vdW-DF2": -3.53}], "agreement": {"margin": 0.1, "all methods": {"on_each_member's_sign": {"agree": 2, "disagree": 0}, "on_each_pair's_order": {"agree": 1, "disagree": 0}}, "HSE06 against r²SCAN": {"on_each_member's_sign": {"agree": 2, "disagree": 0}, "on_each_pair's_order": {"agree": 1, "disagree": 0}, "mean_difference": 0.02, "mean_absolute_difference_as_percent_of_the_mean_size": 0.7, "mean_absolute_difference_in_changes_between_members_as_percent_of_their_mean_size": 10.5}, "rev-vdW-DF2 against r²SCAN": {"on_each_member's_sign": {"agree": 2, "disagree": 0}, "on_each_pair's_order": {"agree": 1, "disagree": 0}, "mean_difference": 0.41, "mean_absolute_difference_as_percent_of_the_mean_size": 9.8, "mean_absolute_difference_in_changes_between_members_as_percent_of_their_mean_size": 7.0}}}]}